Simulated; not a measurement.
{"formula": "BaLaMn2S5", "space_group": "P4/mmm", "property": "magnetic ground state among collinear orders", "method": {"name": "r²SCAN", "program": "dft", "known_error": "On metals of V to Ni other than oxides and halides in our tests, it told rightly whether a magnet has a net moment or is an antiferromagnet in 82 of 96, made strong magnets' net moments 14% too large on average, and gave moments to 13 of 22 that have no magnetic order. Its competing phases and elements may have used any of our builds. Put on one zero, their energies agreed within 0.13 meV per atom in nine of ten, but about one magnetic run in fifty ended in another state."}, "notes": ["The moments are spins alone, and a site's is that within a sphere whose radius is about 0.4 of its atom's shortest bond.", "Plain r²SCAN's moments in the antiferromagnetic metals that we tested were about right where the measured ones are large, but 1 to 2 μB too high where those are about 2 μB or less. Plain r²SCAN also gives moments, small or large, to many metals that have no magnetic order.", "Without a U, r²SCAN can turn an insulating sulfide or selenide with moments into a metal, as r²SCAN did GaV₄S₈ in our tests, though most such metals had no gap in HSE06 either."], "caution": "Some of these results are doubtful; see the notes after them.", "values": {"magnetic_order": "antiferromagnetic", "kind_of_order_is_decided_in_this_method": true, "net_moment_μB_per_formula_unit": 0.0, "site_moments_μB": {"Mn": [3.83, -3.83]}, "list_of_orders": [{"order": "spins opposed in none of the Mn–Mn pairs at 4.45 Å, all at 4.73 Å and none at 4.76 Å", "energy_meV_per_magnetic_atom": -58}, {"order": "the ground state's order (spins opposed in all of the Mn–Mn pairs at 4.45 Å, all at 4.73 Å and none at 4.76 Å)", "energy_meV_per_magnetic_atom": -49}, {"order": "spins opposed in all of the Mn–Mn pairs at 4.45 Å, none at 4.73 Å and none at 4.76 Å", "energy_meV_per_magnetic_atom": -3.5}, {"order": "parallel spins", "energy_meV_per_magnetic_atom": 0}, {"order": "spins opposed in none of the Mn–Mn pairs at 4.45 Å, all at 4.73 Å and all at 4.76 Å", "energy_meV_per_magnetic_atom": 114}]}, "structure": {"cell": {"a": 4.747, "c": 9.197}, "sites": [["Ba", "1a", 0, 0, 0], ["La", "1b", 0, 0, 0.5], ["Mn", "2h", 0.5, 0.5, 0.2543], ["S", "1c", 0.5, 0.5, 0], ["S", "4i", 0, 0.5, 0.3031]], "relaxed_in": "r²SCAN", "starting_structure": "a calculated one from the Open Quantum Materials Database"}, "ground_state": {"method": "r²SCAN", "program": "dft", "energy_above_hull_meV_per_atom": 19}, "notes_on_the_results": {"notes": ["By their coarse meshes of k-points, the list's energies can be several meV off.", "Spins are opposed in all of the Mn–Mn pairs at 4.52 Å and in all at 4.68 Å. The spins form alternating (001) layers, 4.5 to 4.7 Å apart. The pairs that S bridges at over 140° are Mn–S–Mn at 4.68 Å (180°), all opposed; and Mn–S–Mn at 4.75 Å (159°), all parallel.", "This is the lowest state found from 12 collinear starts. The list's distances and energies, per Mn, are from rougher runs with fewer k-points, on the structure relaxed from parallel spins. With the two compared states relaxed and with the full k-points, this state lies 73 meV per Mn below parallel spins. The order that is lowest in the list ends 12.4 meV per Mn above this one. The list leaves out further states, from +21 up.", "The Mn ions lie on a symmetry axis and, by a rough count from the net moment, may have their d level partly filled, and no run started from a Jahn–Teller distortion that alternates from ion to ion. So r²SCAN could have missed a gap that needs such a distortion, or an order of the orbitals or charges."]}}